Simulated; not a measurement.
{"formula": "BaY2PtO5", "space_group": "P4/mbm", "property": "refractive index and optical absorption", "method": {"name": "r²SCAN by independent particles, moved to HSE06's gap, without excitons, local fields, phonons or spin–orbit coupling", "program": "dft", "known_error": "In our tests on 54 crystals with direct gaps over 1.2 eV, it missed the refractive index measured below the gap by 3% on average, while Abbe numbers were about a quarter too high, and absorption near the edge was often only half the measured."}, "notes": ["If p, d or f levels of Pt form a band edge, spin–orbit coupling mixes them, which can brighten a weak or forbidden transition, though not one that parity forbids, and can shrink the spread between polarisations.", "If this gap lies between the filled and the empty d levels of Pt, excitations within that shell can absorb light far below it.", "The onsets share the error of HSE06's gap. We have no test on such crystals, and in our tests on nine compounds of Pd, Pt or Ir without moments, none an oxide, fluoride or chloride, HSE06 missed the measured gap by 0.3 eV on average, either way.", "The remaining notes are on the crystal's structure and ground state.", "In our tests on compounds of Rh, Ir, Pd, Pt or Au with oxygen or a halogen, the gap in r²SCAN was typically 30 to 50% narrower than HSE06's, which may itself be too wide.", "With spin–orbit coupling a gap in r²SCAN is usually too narrow, so it needn't be nearer the real one than the gap without."], "caution": "Some of these results are doubtful; see the notes after them.", "values": {"refractive_index_at_long_wavelengths": 2.19, "electronic_permittivity": 4.79, "refractive_index_at_589_nm": 2.25, "refractive_index_at_589_nm_by_polarisation": {"across c": 2.23, "along c": 2.29}, "birefringence_at_long_wavelengths": 0.05, "birefringence_at_589_nm": 0.06, "abbe_number": 28, "onset_of_direct_absorption_at_1_per_μm_eV": 4.1, "onset_above_band_gap_eV": 0.05, "onset_of_direct_absorption_at_10_per_μm_eV": 4.37, "direct_absorption_at_589_nm_per_μm": 0, "efficiency_of_an_ideal_solar_cell_0.5_μm_thick_by_direct_absorption_percent": 0.0}, "structure": {"cell": {"a": 6.542, "c": 5.887}, "sites": [["Ba", "2a", 0, 0, 0], ["Y", "4h", 0.1743, 0.6743, 0.5], ["Pt", "2d", 0, 0.5, 0], ["O", "2b", 0, 0, 0.5], ["O", "8k", 0.3606, 0.8606, 0.2616]], "relaxed_in": "r²SCAN", "starting_structure": "a calculated one from the Alexandria database"}, "ground_state": {"method": "r²SCAN", "program": "dft", "energy_above_hull_meV_per_atom": 8, "magnetic_order": "none"}, "notes_on_the_results": {"notes": ["Every transition is moved up by 0.93 eV, which makes the least direct gap 4.09 eV, as in HSE06. The band gap in HSE06 is 4.06 eV, and without phonons nothing is absorbed between the two.", "The transition across r²SCAN's least direct gap, at M, is weak: its Kane energy 2|p|²/m is 0.82 eV, as a mean over polarisations (0.00 across c and 2.5 along c). Several states lie at each end, and the Kane energy is summed over those at one end. The first transition at that point whose mean Kane energy is 1 eV or more lies 0.23 eV higher.", "Some polarisation reaches 1 per μm at 4.09 eV, and at 4.23 eV all of them do, a spread of 0.14 eV. By axis, it is first reached at 4.23 eV across c and 4.09 eV along c.", "Up to 11 eV, the mean ε₂, smoothed, has peaks of 6.2 at 6.9 eV, 6.3 at 8.3 eV and 5.9 at 9.9 eV.", "Spin–orbit coupling, which is left out, narrows the least direct gap by 0.17 eV, and may move the onsets by as much."]}, "run_times": {"this_property": ["HSE06 single point with band energies (18 atoms, 36 k-points, bands at 9 k-points): 24 s on 16 vCPUs (AMD EPYC).", "r²SCAN single point with independent-particle optics, 2 runs (18 atoms, 72 k-points): 18 s (1 k-point for the optics, 69 empty bands) and 6.0 min (95 empty bands) on 4 vCPUs (AMD EPYC).", "Together these used 32 vCPU-minutes."]}}